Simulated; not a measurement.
{"material": "amorphous SiO₂/largely crystalline HfO₂ with an oxide layer of 50% P and 50% Yb, at 3.6×10¹⁴ cations/cm²", "family": "thinner and thicker dipole layers between amorphous silica and largely crystalline hafnia", "design": {"dopant": "P", "codopant": "Yb", "share": 50, "cations": 4}, "added_cations_1e14_per_cm2": {"P": 1.81, "Yb": 1.81}, "method": "Learned potentials made this structure. NEP89 quenched the two films, and PET-MAD relaxed them, and then, with every mass set to 25 u, melted the middle of the stack at 5000 K, held it at 3200 K for 4.5 ps, cooled it to 1400 K in 9 ps and then to 100 K, and relaxed it. r²SCAN in VASP at 420 eV (PAW, Γ point, dipole correction) then relaxed it for up to 12 steps, towards 0.12 eV/Å. Atoms tagged 0 stayed where the potentials put them, and those tagged 2 moved as one body. A threshold shift is the vacuum step of a blank, which is the same stack with a layer of HfO₂, less this stack's. The learned potential is poor for open 4f shells, so it melted Lu in place of Yb, and only the DFT relaxation tells the two apart. There Yb is trivalent, with its 4f electrons held in the core, so their levels are left out of the gap. In trials with P alone, at eight cations a cell, no chain of bonds joined the silica to the hafnia in 3 of 16 cells. The shift of such a cell is that of two separate faces with the oxide between them, and not of a bonded gate stack. Our DFT code has no PAW file of Eu, Gd or Yb with 4f in the core, so VASP calculated these cells. The undoped ones are our DFT code's. The blank's layer has as many cations as this one. What HSE06 adds to the blank is taken from a blank with eight. No cell was tested for whether bonds still join the silica to the hafnia.", "check_against_measurements": "At this dose the method failed its check. With La, Al and Y, mean shifts from the blank were 0.165 V off, where predicting no shift gives 0.166, though the three came out in the measured order. From the stack with no layer, which wasn't the check's zero, they were 0.05 V off. The measured values were interpolated or scaled from other doses, and the other elements and quantities are unchecked at this one. No measured shift was compared for P. No measured shift was compared for Yb.", "limits": "There is no silicon channel, gate metal or fixed charge, and the layer was put at the interface by hand. The potentials have no explicit long-range electrostatics. PET-MAD's energies favour large dipoles more than r²SCAN's do, so it probably exaggerates differences between layers. The slab's free faces can set its gap. The melt's height is fixed by an assumed volume for each oxide, which the added thickness mostly repeats.", "note": "This is one small glass. Its step scatters from glass to glass by 0.6 to 1.2 V, depending on the layer, so only the mean of many is a prediction. A state's shares are of its weight inside VASP's PAW spheres, and another division would give other shares.", "zero_of_the_shifts": "The blank only adds HfO₂ to HfO₂, which should shift nothing, yet its vacuum step lies 0.21 ± 0.05 V from that of the stack with no layer, for an unknown cause. So the zero of these shifts is unsure by about that much, and those from the blank were mostly more negative than the measured ones. This layer's mean shift is negative from the blank and positive from the stack with no layer, so the calculation doesn't show which way it moves a threshold.", "threshold_shift_of_all_cells_V": {"mean": -0.205, "standard_error": 0.078, "cells": 126, "mean_from_the_stack_with_no_layer": 0.014}, "r2SCAN": {"vacuum_step_hafnia_less_silica_eV": -1.184, "slab_gap_eV": 3.839, "highest_filled_state_shares": {"O": 0.9, "Si": 0.0, "Hf": 0.03, "P": 0.0, "Yb": 0.07}, "lowest_empty_state_shares": {"O": 0.21, "Si": 0.0, "Hf": 0.79, "P": 0.0, "Yb": 0.0}, "threshold_shift_V": -0.192, "largest_force_left_eV_per_angstrom": 0.289, "dopants": {"P": {"effective_coordination_number": 3.95, "oxygen_bond_angstrom": 1.53, "share_of_its_oxygens_on_Si": 0.12, "share_of_its_oxygens_on_Hf": 0.62}, "Yb": {"effective_coordination_number": 4.07, "oxygen_bond_angstrom": 2.098, "share_of_its_oxygens_on_Si": 0.33, "share_of_its_oxygens_on_Hf": 0.44}}, "Si_O_Si_bridges": 46, "oxygens_on_one_Si": 4, "O_O_bonds": 0}, "structure_from_the_learned_potentials": {"cell_angstrom": [10.5, 10.5, 28.0], "elements": "O O O O Si O O Si O O O Si O O Si O O Si O O O O O O O O O O Si O Si O Si O O Si O Si O O O O Si O Si O O Si O O Si Si Si O O Si O O O O O Si Si O Si Si O Si Si Si O O O O O O O O O O Hf Hf Hf Hf Hf O Hf O O Hf Hf O O O O O O O O Hf O O O Hf Hf O Hf O O Hf Hf O Hf O O Hf O O O O O O Hf O O Hf Hf Hf O O Hf Hf Hf O Hf O O O O O O O O O P Yb O O O Yb P O O O O O", "tags": "010000101011000010001100101101100111011101101010101010001111111000110110212121212221211122121222221122121221111222212111122112112111222211111221111111111111", "positions_angstrom": [[1.927, 1.31, 7.557], [7.871, 8.696, 12.153], [3.949, 4.829, 5.786], [0.362, 1.265, 5.436], [1.901, 1.433, 5.924], [4.692, 8.739, 5.302], [6.412, 6.302, 12.07], [2.369, 4.428, 5.916], [1.05, 1.286, 12.292], [0.579, 6.617, 7.36], [0.563, 6.709, 12.0], [4.962, 5.56, 12.362], [9.398, 4.539, 7.137], [5.057, 4.369, 7.987], [8.849, 8.543, 5.982], [2.846, 0.21, 5.41], [0.599, 9.266, 11.97], [0.757, 1.27, 8.674], [10.086, 7.746, 5.26], [2.122, 8.178, 5.781], [9.186, 0.474, 11.35], [8.766, 5.414, 11.812], [7.41, 8.107, 5.349], [7.438, 3.297, 8.362], [5.179, 2.702, 9.83], [5.612, 6.641, 6.595], [4.748, 7.916, 9.467], [2.251, 7.964, 10.382], [5.364, 5.053, 6.556], [0.579, 4.107, 11.867], [4.083, 2.913, 10.998], [6.166, 9.104, 7.42], [8.04, 3.655, 6.885], [2.708, 3.57, 10.453], [0.44, 5.075, 9.492], [8.73, 8.175, 9.159], [9.86, 1.13, 7.869], [0.308, 0.26, 11.354], [4.043, 1.402, 11.594], [0.502, 2.595, 9.554], [2.357, 2.89, 5.362], [7.929, 9.483, 9.662], [7.524, 5.892, 10.902], [6.804, 4.389, 6.075], [1.105, 3.828, 10.36], [1.598, 4.3, 7.371], [4.299, 9.264, 11.624], [5.981, 8.136, 6.112], [6.516, 0.343, 11.542], [1.528, 5.65, 5.161], [4.979, 0.157, 11.077], [9.491, 1.085, 6.282], [6.09, 3.773, 9.079], [8.904, 10.156, 5.83], [3.611, 9.394, 7.608], [0.962, 7.053, 5.842], [4.673, 4.018, 12.047], [10.191, 8.021, 9.823], [7.896, 6.869, 9.694], [0.915, 0.143, 9.813], [6.637, 4.743, 10.232], [7.895, 9.997, 11.233], [3.799, 7.942, 10.801], [8.875, 8.168, 7.556], [4.966, 9.235, 8.499], [0.256, 5.11, 7.875], [3.923, 6.578, 11.696], [10.264, 5.39, 12.43], [3.306, 9.262, 6.008], [0.762, 7.976, 11.023], [5.032, 0.022, 9.455], [8.444, 2.309, 6.062], [2.576, 6.622, 22.777], [2.722, 0.004, 19.207], [2.571, 1.373, 22.78], [4.206, 1.055, 16.828], [6.073, 9.062, 22.836], [9.629, 10.302, 19.25], [4.32, 1.412, 20.826], [5.228, 5.778, 16.46], [9.574, 5.251, 21.305], [4.324, 2.665, 22.41], [0.825, 7.914, 22.407], [7.241, 2.743, 16.611], [7.822, 7.915, 22.407], [9.018, 3.268, 15.894], [0.749, 6.336, 18.453], [5.764, 10.083, 19.242], [7.823, 1.415, 20.825], [0.824, 2.664, 22.408], [0.983, 10.125, 18.412], [2.574, 9.062, 22.839], [2.32, 9.82, 15.044], [0.825, 4.136, 21.019], [0.82, 1.413, 20.823], [2.574, 3.814, 22.837], [9.572, 6.619, 22.778], [7.821, 6.664, 20.823], [4.921, 8.401, 14.404], [4.833, 1.465, 18.633], [6.072, 6.621, 22.777], [9.574, 3.81, 22.831], [9.194, 6.816, 17.18], [2.576, 0.001, 21.31], [9.103, 5.225, 15.902], [6.073, 1.372, 22.78], [6.073, 5.251, 21.306], [5.782, 5.92, 19.086], [9.608, 5.472, 19.264], [7.851, 6.249, 18.57], [4.216, 4.675, 18.08], [7.823, 9.388, 21.02], [6.074, 0.001, 21.31], [9.574, 9.059, 22.831], [6.074, 3.813, 22.834], [7.802, 10.061, 18.505], [4.321, 6.662, 20.82], [7.734, 9.119, 15.044], [9.58, 0.237, 14.496], [3.228, 2.839, 18.541], [1.078, 8.198, 18.002], [4.323, 4.135, 21.02], [4.323, 7.913, 22.407], [6.045, 3.713, 15.22], [1.798, 2.764, 14.898], [7.824, 2.665, 22.408], [5.057, 8.03, 19.092], [2.621, 2.183, 16.713], [4.324, 9.386, 21.021], [3.171, 4.234, 16.413], [1.741, 4.856, 15.136], [3.399, 8.315, 15.533], [9.575, 0.0, 21.308], [0.827, 9.387, 21.021], [2.574, 5.25, 21.307], [7.823, 4.137, 21.018], [2.462, 6.642, 14.967], [1.086, 0.968, 16.982], [6.981, 1.286, 18.013], [0.59, 5.147, 16.709], [7.662, 4.73, 17.312], [9.574, 1.368, 22.78], [0.822, 6.662, 20.823], [2.56, 5.553, 19.03], [5.865, 5.223, 15.21], [6.773, 7.921, 13.733], [7.007, 8.137, 18.384], [8.892, 10.206, 16.842], [5.642, 3.27, 18.084], [1.058, 0.798, 14.305], [8.395, 10.436, 15.379], [4.027, 8.118, 17.535], [10.308, 5.262, 14.069], [7.229, 5.937, 14.879], [4.928, 5.598, 14.002], [7.387, 1.094, 15.368]]}, "structure_after_r2SCAN": {"cell_angstrom": [10.5, 10.5, 28.0], "elements": "O O O O Si O O Si O O O Si O O Si O O Si O O O O O O O O O O Si O Si O Si O O Si O Si O O O O Si O Si O O Si O O Si Si Si O O Si O O O O O Si Si O Si Si O Si Si Si O O O O O O O O O O Hf Hf Hf Hf Hf O Hf O O Hf Hf O O O O O O O O Hf O O O Hf Hf O Hf O O Hf Hf O Hf O O Hf O O O O O O Hf O O Hf Hf Hf O O Hf Hf Hf O Hf O O O O O O O O O P Yb O O O Yb P O O O O O", "tags": "010000101011000010001100101101100111011101101010101010001111111000110110212121212221211122121222221122121221111222212111122112112111222211111221111111111111", "positions_angstrom": [[1.927, 1.31, 7.557], [7.937, 8.736, 12.052], [3.949, 4.829, 5.786], [0.362, 1.265, 5.436], [1.901, 1.433, 5.924], [4.692, 8.739, 5.302], [6.382, 6.433, 12.069], [2.369, 4.428, 5.916], [1.067, 1.37, 12.313], [0.579, 6.617, 7.36], [0.627, 6.746, 11.921], [4.95, 5.676, 12.388], [9.398, 4.539, 7.137], [5.057, 4.369, 7.987], [8.849, 8.543, 5.982], [2.846, 0.21, 5.41], [0.563, 9.318, 11.984], [0.757, 1.27, 8.674], [10.086, 7.746, 5.26], [2.122, 8.178, 5.781], [9.202, 0.573, 11.367], [8.749, 5.55, 11.826], [7.41, 8.107, 5.349], [7.438, 3.297, 8.362], [5.198, 2.792, 9.902], [5.612, 6.641, 6.595], [4.76, 7.931, 9.474], [2.265, 8.1, 10.37], [5.364, 5.053, 6.556], [0.488, 4.157, 11.886], [4.097, 2.99, 11.07], [6.166, 9.104, 7.42], [8.04, 3.655, 6.885], [2.693, 3.624, 10.562], [0.439, 5.081, 9.492], [8.742, 8.25, 9.155], [9.86, 1.13, 7.869], [0.319, 0.324, 11.396], [4.075, 1.457, 11.621], [0.537, 2.616, 9.546], [2.357, 2.89, 5.362], [7.986, 9.607, 9.606], [7.502, 6.014, 10.915], [6.804, 4.389, 6.075], [1.082, 3.847, 10.401], [1.598, 4.3, 7.371], [4.35, 9.302, 11.63], [5.981, 8.136, 6.112], [6.538, 0.378, 11.539], [1.528, 5.65, 5.161], [4.996, 0.214, 11.073], [9.491, 1.085, 6.282], [6.11, 3.825, 9.099], [8.904, 10.156, 5.83], [3.611, 9.394, 7.608], [0.962, 7.053, 5.842], [4.688, 4.116, 12.117], [10.207, 8.084, 9.799], [7.872, 6.983, 9.702], [0.923, 0.183, 9.848], [6.655, 4.85, 10.207], [7.936, 10.079, 11.187], [3.801, 8.001, 10.8], [8.875, 8.168, 7.556], [4.966, 9.235, 8.499], [0.256, 5.11, 7.875], [3.88, 6.63, 11.678], [10.251, 5.504, 12.425], [3.306, 9.262, 6.008], [0.774, 8.061, 11.001], [5.034, 0.04, 9.449], [8.444, 2.309, 6.062], [2.6, 7.21, 22.763], [2.748, 0.547, 19.21], [2.596, 1.96, 22.766], [4.186, 1.608, 16.836], [6.098, 9.65, 22.821], [9.632, 10.854, 19.225], [4.345, 2.0, 20.811], [5.212, 6.2, 16.462], [9.598, 5.839, 21.291], [4.348, 3.253, 22.396], [0.849, 8.502, 22.393], [7.278, 3.229, 16.675], [7.847, 8.503, 22.393], [9.061, 3.738, 15.988], [0.777, 6.839, 18.459], [5.774, 10.602, 19.24], [7.847, 2.003, 20.811], [0.848, 3.252, 22.394], [0.999, 10.619, 18.459], [2.598, 9.65, 22.825], [2.33, 10.216, 15.117], [0.849, 4.724, 21.005], [0.844, 2.001, 20.809], [2.598, 4.401, 22.823], [9.596, 7.207, 22.763], [7.845, 7.252, 20.808], [4.911, 8.729, 14.441], [4.841, 1.969, 18.627], [6.096, 7.209, 22.763], [9.598, 4.398, 22.816], [9.13, 7.322, 17.128], [2.6, 0.589, 21.296], [9.105, 5.686, 15.914], [6.098, 1.96, 22.766], [6.098, 5.839, 21.292], [5.801, 6.424, 19.104], [9.625, 6.041, 19.262], [7.861, 6.767, 18.54], [4.229, 5.166, 18.125], [7.847, 9.975, 21.005], [6.098, 0.589, 21.296], [9.598, 9.647, 22.817], [6.098, 4.401, 22.82], [7.8, 10.547, 18.511], [4.346, 7.25, 20.806], [7.639, 9.722, 14.737], [9.61, 0.739, 14.575], [3.252, 3.348, 18.604], [1.071, 8.704, 18.027], [4.348, 4.723, 21.006], [4.347, 8.501, 22.393], [6.07, 4.114, 15.281], [1.857, 3.216, 14.929], [7.848, 3.253, 22.394], [5.082, 8.547, 19.114], [2.587, 2.701, 16.794], [4.348, 9.973, 21.007], [3.12, 4.732, 16.507], [1.731, 5.303, 15.169], [3.41, 8.713, 15.578], [9.599, 0.588, 21.294], [0.852, 9.975, 21.007], [2.598, 5.838, 21.293], [7.847, 4.725, 21.004], [2.457, 7.069, 15.014], [1.079, 1.435, 17.014], [7.006, 1.777, 18.041], [0.571, 5.672, 16.724], [7.667, 5.224, 17.327], [9.598, 1.956, 22.766], [0.847, 7.25, 20.809], [2.572, 6.081, 19.053], [5.846, 5.61, 15.231], [6.728, 8.249, 13.683], [7.004, 8.638, 18.412], [8.694, 10.511, 16.779], [5.654, 3.768, 18.117], [1.116, 1.215, 14.378], [8.337, 10.926, 15.312], [4.04, 8.573, 17.574], [10.305, 5.544, 14.075], [7.194, 6.338, 14.866], [4.88, 5.859, 14.018], [7.399, 1.629, 15.388]]}, "run_times": ["melt and quench of 2 cells with the learned potential PET-MAD, 64 runs (156 atoms): 1,892 to 5,159 s each on 4 vCPUs (AMD EPYC, Intel Xeon).", "r²SCAN relaxation in VASP, 128 runs (156 atoms): 728 to 9,802 s each on 16 vCPUs (AMD EPYC, Intel Xeon).", "HSE06 single point in VASP, 4 runs (156 atoms): 1,035 to 1,265 s each on 16 vCPUs (AMD EPYC, Intel Xeon)."]}